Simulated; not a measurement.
{"film": "amorphous In–Ga–Zn oxide (In:Ga:Zn = 1:3:6)", "defect": "one added H", "method": "Plane-wave PAW DFT in VASP 6.6.1, with the potentials In_d, Ga_d_GW, Zn, O and H, at 450 eV, in a periodic amorphous cell of about 72 metal atoms, made self-consistent at the one k-point (¼, ¼, ¼). Each run begins with a rough one in PBEsol, which in a charged cell gives a BRMIX warning, as it starts from neutral atoms. Every run is a single point at a structure that r²SCAN relaxed in our DFT code, in a cell that a learned potential had quenched. A defect's structure is a minimum from a search about one site. It needn't be the lowest there, nor its charge the stable one. The cell has one defect for about 100 O, and a uniform background cancels any charge. Its O are matched to the perfect film's by the least movement, which also names any vacant site, and a distance from the defect is from the nearest of that site and its H. r²SCAN and LAK are meta-GGAs, and HSE06 is a screened hybrid. A quadrupole coupling, as NMR sees it, is C_Q = eQV_zz/h, where V_zz is the largest principal value in size of the electric field gradient at the nucleus, with the atoms at rest and no spin. η is that tensor's asymmetry, from 0 to 1, and near 1 the sign of C_Q means little. Q is 2.85783 for ²H, −25.58 for ¹⁷O, 772 for ¹¹⁵In, 107 for ⁷¹Ga and 122 for ⁶⁷Zn, in mb (Pyykkö, Mol. Phys. 116, 1328, 2018), the last good to 8%. The cores are frozen, so their polarisation is left out. The atoms described are any H, any hydroxyl's O, the nearest metal to any H on metal and, where electrons are trapped, the nearby metal or pair of metals whose spheres gain most s electrons in r²SCAN. Beside an H, those must also match the metals that hold the electrons in our DFT code. If that leaves no O or no metal, the most changed one is added, which is that within 4 Å whose 1s level the defect moves most, up or down. In, Ga and Zn count as bonded to O within 2.65, 2.35 and 2.5 Å, and to H within 2.45, 2.2 and 2.25, and H to O within 1.3.", "film's_making": "The film is modelled by 8 cubic, periodic and stoichiometric cells of 154 atoms, with no surface and no hydrogen of their own. A learned potential cooled each from a melt, at 10 K/ps from 1,900 to 700 K, at no pressure. r²SCAN relaxed the cells to zero pressure, though a cube keeps a shear stress of about 1 GPa, and aged them: it put a vacancy (neutral, and +2) or a proton at each O, or a hydride beside each metal atom, relaxed, undid that and relaxed again, and kept any form that was over 0.04 eV lower with no O–O or metal–metal bond. A wider search can still find lower ones. A sputtered or ALD film isn't made so, and its structure may differ.", "known_errors": "Against PySCF's r²SCAN with all electrons in 11 small molecules, the gradients at In, Ga and Zn were on average 10 to 12% too small with the usual potentials, and 2 to 4% with semicore ones, which free the next s and p shells. With either they were about 4% too small at O, and 3% too large at H. In four cells of amorphous InGaZnO₄, semicore potentials raised In's by 10%, Ga's by 9% and Zn's by 4%. No value here is corrected for that. In five defects' cells with the usual potentials, a cutoff of 600 eV or four k-points moved an element's in r²SCAN by under 1% on average. No larger cell was tried, and no second code has repeated a film.", "lab_check": "Against seven measured couplings of Zn, Ga and O in crystalline oxides and hydroxides, r²SCAN's median miss was 20%, which misses our bar of 15%, LAK's 20% and HSE06's 18%. r²SCAN's were 20 to 26% too small at three Ga, 43% at the one Zn, and up to 17% too large at three O. With semicore potentials, which we tried afterwards, its median miss was 18%. We found none at In or H, or in a film.", "series": "Quadrupole couplings: added H atoms in amorphous In–Ga–Zn oxide (In:Ga:Zn = 1:3:6)", "cell": {"name": "cell 8, site 78", "atoms_with_no_defect": "In7 Ga21 Zn42 O84", "side_Å": 12.48, "film's_density_g/cm³": 5.44}, "charge": "−1", "hydrogen_is": "a hydroxyl", "atoms_within_4_Å_of_the_defect_or_described_below,_by_their_numbers_in_this_cell,_xyz_in_Å": "H 154: 0.00 0.00 0.00; O 83: 0.69 0.13 0.67; Ga 13: -1.51 -1.05 -1.36; Zn 32: 0.66 -0.06 -2.25; O 88: -2.03 1.49 0.19; Zn 39: 1.84 -1.41 1.08; Zn 65: 0.47 0.46 2.65; Zn 56: -0.56 2.62 0.73; Zn 58: -2.56 0.18 1.48; O 115: 2.24 1.07 -1.78; O 78: -2.81 -1.25 0.09; O 74: -1.53 -0.32 3.05; O 112: 0.10 2.33 2.53; Zn 29: 3.32 0.96 -0.14; O 97: 1.76 -3.04 -0.14; O 124: 1.74 -0.96 2.94; O 71: -1.40 -2.98 -1.34; O 142: 1.12 3.40 -0.01; O 132: 3.50 -0.99 0.01; Zn 36: 2.80 -2.06 -1.57; Ga 17: 0.21 -3.75 -0.90; O 91: -2.48 -0.60 -2.92; Zn 67: 1.85 2.90 -1.79; O 136: 3.10 1.63 1.72; O 117: 2.15 -1.16 -3.15", "about_this_form": ["Its H is bonded as at charge +1, and metals nearby trap the two further electrons. Except in Ga-rich films with no In, such forms nearly always lie over their site's form at +1 in HSE06, even with the Fermi level at the conduction edge."], "nuclei": [{"nucleus": "²H of atom 154", "is": "a hydroxyl's H", "neighbours_(and_how_many_O_each_metal_has)": "nearest O at 0.969 and 2.52 Å; its O has Zn at 1.96 Å (4 O), Zn at 2.01 Å (4 O)", "C_Q_MHz": {"r²SCAN": 0.284, "LAK": 0.282, "HSE06": 0.286}, "η": {"r²SCAN": 0.01, "LAK": 0.01, "HSE06": 0.01}}, {"nucleus": "¹⁷O of atom 83", "is": "a hydroxyl's O", "neighbours_(and_how_many_O_each_metal_has)": "Zn at 1.96 Å (4 O), Zn at 2.01 Å (4 O); H at 0.969 Å", "from_the_defect_Å": 0.97, "in_the_perfect_film": "Ga at 1.85 Å (4 O), Zn at 1.93 Å (4 O), Zn at 1.97 Å (4 O)", "moved_from_there_Å": 1.78, "in_the_perfect_film_in_r²SCAN": {"C_Q_MHz": 5.34, "η": 0.46}, "C_Q_MHz": {"r²SCAN": -6.17, "LAK": -6.29, "HSE06": -6.25}, "η": {"r²SCAN": 0.48, "LAK": 0.42, "HSE06": 0.49}}, {"nucleus": "⁷¹Ga of atom 13", "is": "a metal with a share of the trapped electrons", "neighbours": "O at 1.89, 1.93 and 1.95 Å; nearest metal Zn at 2.55 Å", "from_the_defect_Å": 2.29, "in_the_perfect_film": "O at 1.85, 1.85, 1.87 and 1.87 Å; nearest metal Zn at 2.91 Å", "moved_from_there_Å": 0.36, "s_electrons_gained_in_r²SCAN": 0.12, "in_the_perfect_film_in_r²SCAN": {"C_Q_MHz": 9.1, "η": 0.97}, "C_Q_MHz": {"r²SCAN": -19.8, "LAK": -21.4, "HSE06": -21.1}, "η": {"r²SCAN": 0.94, "LAK": 0.87, "HSE06": 0.89}}, {"nucleus": "⁶⁷Zn of atom 32", "is": "a metal with a share of the trapped electrons", "neighbours": "O at 2.00, 2.06 and 2.12 Å; nearest metal Ga at 2.55 Å", "from_the_defect_Å": 2.35, "in_the_perfect_film": "O at 1.93, 1.95, 2.01 and 2.02 Å; nearest metal Zn at 2.87 Å", "moved_from_there_Å": 0.27, "s_electrons_gained_in_r²SCAN": 0.07, "in_the_perfect_film_in_r²SCAN": {"C_Q_MHz": 14.5, "η": 0.52}, "C_Q_MHz": {"r²SCAN": -20.8, "LAK": -21.9, "HSE06": -22.2}, "η": {"r²SCAN": 0.46, "LAK": 0.45, "HSE06": 0.43}}], "other_atoms_within_4_Å": {"columns": "the atom (and its neighbours), its distance from the defect in Å, C_Q in MHz in the perfect film in r²SCAN, the same here in r²SCAN, LAK and HSE06, and η here in r²SCAN", "rows": ["O 88 (GaZn2) 2.52 4.21 4.48 4.22 4.64 0.80", "Zn 39 (4 O) 2.56 24.1 -20.2 -20.5 -21.3 0.84", "Zn 65 (4 O, was 3 O) 2.73 49.7 -30.7 -30.9 -32.5 0.19", "Zn 56 (4 O) 2.78 25.9 25.5 26.0 26.0 0.54", "Zn 58 (4 O) 2.96 16.0 -14.7 -14.9 -15.3 0.94", "O 115 (Zn4) 3.05 -2.39 -2.13 -2.10 -2.16 0.66", "O 78 (GaZn3) 3.08 -3.83 -4.21 -4.02 -4.29 0.72", "O 74 (GaZn3) 3.43 2.39 2.53 2.42 2.61 0.49", "O 112 (InZn2) 3.44 5.72 4.73 4.44 4.93 0.05", "Zn 29 (4 O) 3.46 16.1 17.9 18.3 18.5 0.94", "O 97 (InGaZn2) 3.52 2.58 1.47 1.39 1.59 0.68", "O 124 (Zn3) 3.55 5.22 -2.88 -2.80 3.00 0.99", "O 71 (Ga2Zn2) 3.55 -2.41 -2.11 -2.06 -2.24 0.49", "O 142 (In2Zn2) 3.58 -1.75 -2.15 -2.12 -2.21 0.17", "O 132 (GaZn3) 3.64 2.41 1.77 1.67 1.80 0.88", "Zn 36 (4 O) 3.82 -17.8 -18.9 -19.2 -19.6 0.68", "Ga 17 (4 O) 3.86 26.2 22.4 22.3 23.1 0.34", "O 91 (Ga2Zn) 3.88 4.95 4.29 3.96 4.48 0.35", "Zn 67 (4 O) 3.88 20.7 20.7 21.2 -21.2 0.97", "O 136 (InGaZn) 3.90 5.39 5.90 5.64 6.05 0.66", "O 117 (Zn4) 3.98 1.01 1.53 1.52 1.53 0.76"]}, "run_times": ["r²SCAN ground state, with core levels and field gradients, in VASP, 2 runs (154 to 155 atoms): 351 to 494 s each on 16 vCPUs (AMD EPYC).", "LAK ground state, with core levels and field gradients, in VASP (155 atoms): 528 s on 16 vCPUs (AMD EPYC).", "HSE06 ground state, with core levels and field gradients, in VASP (155 atoms): 2,696 s on 16 vCPUs (AMD EPYC)."]}